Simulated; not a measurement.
{"fragment": "HfCp2(NH)", "formula": "HfC10H11N", "abbreviations": {"Cp": "cyclopentadienyl, C5H5"}, "face": "HfN(100)", "about": "Part of a network of reactions for the thermal atomic layer deposition of HfN on itself. The slab was cut from the crystal at rev-vdW-DF2's lattice (a = 4.529 Å), and is 6.9 Å thick, with its lowest 50% of atoms held and Hf and N outermost. In rev-vdW-DF2 it had the lowest surface energy of 6 endings with the film's own formula, of 6 low-index faces that aren't polar, each in its smallest cell. In rev-vdW-DF2's tests of this slab with Cl, CO and an adatom, a finer k-mesh than the energies' moved an energy of adsorption by up to 0.02 eV (1.1%), a wider cell (where the site was the same) by 0.01 eV (0.6%), and more held layers by 0.07 eV (3.0%), where the percentages are of those energies' mean size. Its low work function can bring the program's warning of density in the vacuum, but 7.5 Å more vacuum moved the energies of NH₃, NH₂ and Br by at most 0.001 eV (0.1% of their binding). Vibrations are taken on a rigid slab, so by the reduced mass the stretch of a bond to one of its N, other than H's, can be a quarter or more too low.", "method": "Plane-wave PAW DFT. rev-vdW-DF2 made the structures and vibrations, from starts that learned potentials proposed, and r²SCAN+rVV10, optB88-vdW and RPBE are single points on those structures. optB88-vdW is close kin to rev-vdW-DF2, so their agreement shows little, and RPBE has no dispersion, so it binds large fragments too weakly. A star marks what is adsorbed. Each fragment is alone in its cell on a clean face, where a film that grows is crowded and rough. Energies are electronic, with no zero-point energy unless they say so. The slab is Hf60N60, with its lowest 60 atoms held, in a cell of 1.54 nm² by 27.5 Å, with a dipole correction. Its k-mesh is 2×2 shifted for structures and 3×3 shifted for energies, which are extrapolated from a Gaussian smearing of 0.2 eV. Each energy had a search for lower electronic states. rev-vdW-DF2's also tested for a magnet, and the other methods have spin only where it found one. Free molecules and solids were relaxed in rev-vdW-DF2 too, in cells and meshes of their own, and each method has one cutoff for them and the slab. Atoms count as bonded within 1.22 times the sum of their covalent radii plus 0.1 Å, and hollows of different stacking aren't told apart. Wavenumbers are with the slab held still, so by the reduced mass the stretch of a bond to one of its atoms is too low, by up to about half where that atom is much the lighter.", "search": "The learned potential PET-MAD relaxed 112 starts, which were made by docking it at random sites. It then tried 96 changes to the lowest. Another learned potential relaxed 144 more starts. DFT relaxed 5 of the proposed structures. Its state came from none of those searches' starts, but from a second search or a saddle's descent.", "known_errors": ["Against 9 binding energies of H, O and small molecules on Ru, Rh and Ir, derived from measurements, the mean absolute error was 0.33 eV (29% of the mean size) in rev-vdW-DF2, 0.49 (43%) in r²SCAN+rVV10, 0.33 (29%) in optB88-vdW and 0.29 (25%) in RPBE. In rev-vdW-DF2, all of them were too strong. RPBE's error is mostly that of NH₃ and two alkanes, which it binds too weakly or not at all. In rev-vdW-DF2, 7 differences between them of over 0.2 eV (0.61 on average) were 25% off, and 100% had the right sign. So rev-vdW-DF2 missed our pass mark (0.2 eV and 25%, with differences under 50% off and 85% right in sign). Trends between faces are barely tested. No measured case had a halogen, a precursor or a large ligand, or was on Mo or a compound.", "In all 26 whole reactions that were checked against tabulated enthalpies (of metal halides, carbonyls and RuO₄), all four methods put the way from the gaseous precursor to the film too far uphill, by a mean 1.6 to 1.9 eV a molecule (47% to 57% of the mean size). Their spread doesn't show this error, and how it's shared among the steps is unknown.", "A random 75 early fragments were searched again, about three times as hard and from another seed. In rev-vdW-DF2 that found a state over 0.1 eV lower (3% of a mean formation energy) in 6 of them, by at most 0.8 eV. The larger ones among them had had about 50 to 65 starts on PET-MAD, where later ones have 112."], "first_starts_that_became_something_else_on_PET-MAD": {"HfH(cyclo[CCHCHCHCH])Cp(NH)*": 1, "Hf([CH]1[CH][CH]2[CH][N]2[CH]1)(Cp)* + H*": 1, "Hf(cyclo[CHCHCHCHCHNH])(Cp)*": 1}, "formation_energy_eV": {"reaction": "Hf(solid) + 10 CH4(g) + NH3(g) → HfCp2(NH)* + 16 H2(g)", "rev-vdW-DF2": 7.26, "r²SCAN+rVV10": 8.02, "optB88-vdW": 6.86, "RPBE": 10.85, "range": "3.99 eV, 48% of their mean size (1.16 eV without RPBE)", "signs": "agree"}, "in_rev-vdW-DF2": {"bonded": "Hf to 4 Hf and 1 N; C to 1 Hf (×3); N to 1 Hf", "bonds_to_the_slab_Å": {"Hf1–N(s)": [2.22], "Hf1–Hf(s)": [3.03, 3.08, 3.34, 3.52], "C2–Hf(s)": [2.38], "C4–Hf(s)": [2.74], "C10–Hf(s)": [2.84], "N22–Hf(s)": [2.12]}, "own_bonds_Å": {"Hf1–C2": 2.46, "Hf1–H3": 2.06, "C2–H3": 1.18, "C2–C4": 1.49, "C4–C6": 1.42, "C6–C8": 1.42, "C2–C10": 1.49, "C8–C10": 1.42, "Hf1–C12": 2.53, "Hf1–C14": 2.52, "C12–C14": 1.42, "Hf1–C16": 2.49, "C14–C16": 1.44, "Hf1–C18": 2.49, "C16–C18": 1.43, "Hf1–C20": 2.52, "C12–C20": 1.43, "C18–C20": 1.42, "Hf1–N22": 2.01}, "bader_charge_e": -1.07, "bader_charges_e": {"Hf1": 1.82, "C2": -0.45, "C4": -0.2, "C6": -0.12, "C8": -0.12, "C10": -0.19, "C12": -0.15, "C14": -0.21, "C16": -0.23, "C18": -0.13, "C20": -0.15, "N22": -1.43}, "work_function_eV": {"clean": 2.87, "with_it": 2.81}, "d_band_centre_of_the_bonded_atoms_when_clean_eV": 1.44, "largest_move_of_a_slab_atom_Å": 0.24, "wavenumbers_cm-1": "34 69 81 82 86 92 132 162 168 193 202 218 264 269 289 299 444 502 565 590 595 598 603 649 668 683 714 750 755 762 791 794 809 821 826 857 860 894 915 963 981 1016 1031 1036 1046 1047 1094 1112 1193 1222 1230 1326 1346 1358 1369 1381 1396 1407 2115 3040 3058 3061 3068 3084 3100 3123 3136 3149 3422", "poses_and_their_eV_above_it_on_the_structures_mesh": [["Hf to 4 Hf and 1 N; C to 1 Hf (×3); N to 1 Hf", 0.0], ["Hf to 4 Hf and 1 N; C to 1 Hf (×2); H to 1 Hf (×2); N to 1 Hf", 0.46], ["Hf to 4 Hf and 1 N; C to 1 Hf (×2); H to 1 Hf (×2); N to 1 Hf", 0.47]], "structure_Å": "Hf1 0.00 0.00 2.23; C2 2.10 -1.29 2.34; H3 1.54 -0.85 3.29; C4 3.50 -0.78 2.35; H5 3.72 0.27 2.57; C6 4.39 -1.85 2.57; H7 5.46 -1.76 2.77; C8 3.65 -3.06 2.60; H9 4.06 -4.05 2.81; C10 2.28 -2.76 2.41; H11 1.46 -3.45 2.61; C12 -1.11 -1.50 3.93; H13 -0.68 -2.47 4.16; C14 -2.08 -1.24 2.92; H15 -2.63 -1.99 2.36; C16 -2.37 0.17 2.96; H17 -3.19 0.66 2.42; C18 -1.58 0.75 3.99; H19 -1.58 1.80 4.27; C20 -0.81 -0.27 4.60; H21 -0.11 -0.15 5.42; N22 0.81 1.84 2.21; H23 0.91 2.56 2.93; Hf(s) 0.89 2.04 0.10; Hf(s) 1.71 -1.13 0.00; Hf(s) -2.29 1.27 -0.11; Hf(s) -1.48 -1.90 -0.09; N(s) -0.29 0.09 0.03; Hf(s) 4.73 -0.34 -0.05; Hf(s) 2.44 -4.16 -0.06"}, "notes_on_the_results": {"doubts": ["It has a ring that lies on the slab, and holds its Hf by only one carbon, so it's well on the way to splitting."]}, "run_times": ["a search for a fragment's poses with the learned potential PET-MAD (143 atoms): 1,358 s on 16 vCPUs (AMD EPYC).", "relaxations with a learned potential, and not DFT (143 atoms): 35 s on one shared H100.", "rev-vdW-DF2 relaxation of a slab, 6 runs (120 to 143 atoms): 125 to 2,774 s each on 16 vCPUs (AMD EPYC, Intel Xeon).", "a run of the DFT code that needed more memory, 2 runs (120 to 143 atoms): 345 to 806 s each on 16 vCPUs (AMD EPYC, Intel Xeon).", "rev-vdW-DF2 single point on a slab, with a search for lower electronic states, 2 runs (120 to 143 atoms): 718 to 1,102 s each on 32 vCPUs (AMD EPYC, Intel Xeon).", "r²SCAN+rVV10 single point on a slab, with a search for lower electronic states, 2 runs (120 to 143 atoms): 994 to 1,593 s each on 16 vCPUs (Intel Xeon).", "optB88-vdW single point on a slab, with a search for lower electronic states, 2 runs (120 to 143 atoms): 323 to 534 s each on 16 vCPUs (Intel Xeon).", "RPBE single point on a slab, with a search for lower electronic states, 2 runs (120 to 143 atoms): 193 to 226 s each on 16 vCPUs (AMD EPYC, Intel Xeon).", "rev-vdW-DF2 single point on a slab, with a search for lower electronic states (120 atoms): 122 s on 16 vCPUs (AMD EPYC).", "rev-vdW-DF2 force constants of an adsorbate by finite differences in the DFT code, 4 runs (143 atoms): 1,986 to 5,556 s each on 16 vCPUs (AMD EPYC, Intel Xeon)."]}